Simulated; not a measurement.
{"formula": "NaAg3TiS4", "space_group": "P-43m", "property": "refractive index and optical absorption", "method": {"name": "r²SCAN by independent particles, moved to HSE06's gap, without excitons, local fields, phonons or spin–orbit coupling", "program": "dft", "known_error": "In our tests on 54 crystals with direct gaps over 1.2 eV, it missed the refractive index measured below the gap by 3% on average, while Abbe numbers were about a quarter too high, and absorption near the edge was often only half the measured."}, "notes": ["The onsets share the error of HSE06's gap. In our tests on nine compounds of Cu with an early transition metal, HSE06 was usually too wide, by 0.3 eV on average, and in two such oxides of Ag it was within 0.25.", "Coordinates of k are in the reciprocal axes of the conventional cell.", "The remaining notes are on the crystal's structure and ground state.", "r²SCAN puts Cu's and Ag's filled d levels too high, so such a compound's gap is typically 0.6 to 1.1 eV too narrow, and can close."], "caution": "Some of these results are doubtful; see the notes after them.", "structure": {"cell": {"a": 6.024}, "sites": [["Na", "1a", 0, 0, 0], ["Ag", "3c", 0, 0.5, 0.5], ["Ti", "1b", 0.5, 0.5, 0.5], ["S", "4e", 0.2777, 0.2777, 0.2777]], "relaxed_in": "r²SCAN", "starting_structure": "a calculated one, made by putting other elements into a structure from the Materials Project or the Crystallography Open Database and relaxing it with the learned potential PET-OMat"}, "values": {"refractive_index_at_long_wavelengths": 2.3, "electronic_permittivity": 5.28, "refractive_index_at_589_nm": 2.47, "abbe_number": null, "onset_of_direct_absorption_at_1_per_μm_eV": 2.92, "onset_above_band_gap_eV": 0.44, "onset_of_direct_absorption_at_10_per_μm_eV": 3.25, "direct_absorption_at_589_nm_per_μm": 0, "efficiency_of_an_ideal_solar_cell_0.5_μm_thick_by_direct_absorption_percent": 4.6}, "ground_state": {"method": "r²SCAN", "program": "dft", "energy_above_hull_meV_per_atom": 0, "magnetic_order": "none"}, "notes_on_the_results": {"notes": ["Every transition is moved up by 0.83 eV, which makes the least direct gap 2.90 eV, as in HSE06. The band gap in HSE06 is 2.48 eV, and without phonons nothing is absorbed between the two.", "The transition across r²SCAN's least direct gap, at a point near k = (0.5, 0.5, 0.39), is forbidden or nearly so: its Kane energy 2|p|²/m is under 0.01 eV. The first transition at that point whose mean Kane energy is 1 eV or more lies 2.04 eV higher.", "Up to 10 eV, the mean ε₂, smoothed by 0.1 eV, has peaks of 6.7 at 3.8 eV, 7.2 at 4.8 eV, 4.4 at 5.8 eV and 6.3 at 8.5 eV.", "The index rises by 0.1763 from 656 to 486 nm, for an Abbe number of 8.4, which doesn't count, since with phonons the crystal would absorb some of that light across its indirect gap.", "Sunlight (AM1.5G) offers 6.5 mA/cm² above the band gap of 2.48 eV, of which a film 500 nm thick on a mirror, with no reflection at its front, absorbs 2.3 by direct transitions. With only the radiative loss of a perfect absorber with that gap, a film's efficiency would be 4.6%. With so indirect a gap a real film also absorbs with a phonon's help, as silicon does, and could be far more efficient."]}, "run_times": {"this_property": ["HSE06 single point with band energies (9 atoms, 54 k-points, bands at 3 k-points): 12 s on 16 vCPUs (AMD EPYC).", "r²SCAN single point with independent-particle optics (9 atoms, 5×5×5 k-mesh, 97 bands, k·p interpolation between the k-points): 22 s on 4 vCPUs (AMD EPYC).", "r²SCAN single point with independent-particle optics (9 atoms, 5×5×5 k-mesh, 1 k-point for the optics, 22 empty bands): 9 s on 4 vCPUs (AMD EPYC).", "Together these used 5.3 vCPU-minutes."]}}